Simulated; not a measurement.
{"formula": "Ag3RuF8", "space_group": "C222", "property": "Raman spectrum", "method": {"name": "harmonic modes at Γ, from force constants by displacements in r²SCAN", "program": "The DFT code, with our own scripts for the modes and their symmetries", "known_error": "In our tests on 8 metals, half of 23 measured Raman lines were met within 2.1%, but three were 13 to 15% off."}, "notes": ["Only a few kinds of bond are examined in naming a mode's motion, so it may also stretch others.", "The lines' areas aren't calculated.", "Scattering by magnons is left out.", "The k-points can move a metal's low modes far: in our tests a denser mesh raised one by half in one metal, and made a large imaginary one real in another.", "Wavevectors q are in the reciprocal axes of the conventional cell. After ≡ comes the shortest equivalent one.", "The remaining notes are on the crystal's structure and ground state.", "Without a U, r²SCAN can turn an insulating oxide or halide with moments into a metal.", "r²SCAN can give a metal moments that are too large, or that the real one lacks, and can choose the wrong order."], "caution": "Some of these results are doubtful; see the notes after them.", "values": {"lines_allowed_by_symmetry": 33, "strongest_line_cm-1": null, "strongest_line_percent_of_area": null, "strongest_line_efficiency_1e-9_per_cm_per_sr": null, "total_efficiency_1e-9_per_cm_per_sr": null, "lines": [{"frequency_cm-1": 11, "symmetry": "B3", "kinetic_energy_and_motion": "Ag 82%"}, {"frequency_cm-1": 37, "symmetry": "B2", "kinetic_energy_and_motion": "Ag 89%"}, {"frequency_cm-1": 38, "symmetry": "B3", "kinetic_energy_and_motion": "Ag 53%, F 34%"}, {"frequency_cm-1": 58, "symmetry": "B3", "kinetic_energy_and_motion": "Ag 46%, F 40%"}, {"frequency_cm-1": 58, "symmetry": "B1", "kinetic_energy_and_motion": "F 96%"}, {"frequency_cm-1": 71, "symmetry": "B2", "kinetic_energy_and_motion": "F 41%, Ag 34%, Ru 25%"}, {"frequency_cm-1": 75, "symmetry": "B3", "kinetic_energy_and_motion": "F 82%, Ag 17%"}, {"frequency_cm-1": 75, "symmetry": "B1", "kinetic_energy_and_motion": "Ag 71%, F 19%"}, {"frequency_cm-1": 85, "symmetry": "B3", "kinetic_energy_and_motion": "F 69%, Ag 31%"}, {"frequency_cm-1": 90, "symmetry": "B2", "kinetic_energy_and_motion": "F 92%"}, {"frequency_cm-1": 123, "symmetry": "B1", "kinetic_energy_and_motion": "F 91%"}, {"frequency_cm-1": 129, "symmetry": "A", "kinetic_energy_and_motion": "Ag 100%"}, {"frequency_cm-1": 133, "symmetry": "B2", "kinetic_energy_and_motion": "Ag 88%"}, {"frequency_cm-1": 136, "symmetry": "B1", "kinetic_energy_and_motion": "Ag 54%, F 33%"}, {"frequency_cm-1": 188, "symmetry": "A", "kinetic_energy_and_motion": "F 100%"}, {"frequency_cm-1": 195, "symmetry": "B3", "kinetic_energy_and_motion": "F 98%"}, {"frequency_cm-1": 209, "symmetry": "A", "kinetic_energy_and_motion": "F 100%"}, {"frequency_cm-1": 218, "symmetry": "B1", "kinetic_energy_and_motion": "F 96%"}, {"frequency_cm-1": 220, "symmetry": "B3", "kinetic_energy_and_motion": "F 99%"}, {"frequency_cm-1": 259, "symmetry": "B2", "kinetic_energy_and_motion": "F 76%, Ru 24%"}, {"frequency_cm-1": 260, "symmetry": "B3", "kinetic_energy_and_motion": "F 81%"}, {"frequency_cm-1": 263, "symmetry": "B1", "kinetic_energy_and_motion": "F 99%"}, {"frequency_cm-1": 279, "symmetry": "A", "kinetic_energy_and_motion": "F 100%"}, {"frequency_cm-1": 287, "symmetry": "B3", "kinetic_energy_and_motion": "F 88%"}, {"frequency_cm-1": 303, "symmetry": "B1", "kinetic_energy_and_motion": "F 84%, Ru 16%"}, {"frequency_cm-1": 320, "symmetry": "B1", "kinetic_energy_and_motion": "F 90%"}, {"frequency_cm-1": 395, "symmetry": "B2", "kinetic_energy_and_motion": "F 75%, Ag 25%"}, {"frequency_cm-1": 509, "symmetry": "A", "kinetic_energy_and_motion": "F 100%; stretches Ru–F"}, {"frequency_cm-1": 524, "symmetry": "B2", "kinetic_energy_and_motion": "F 92%; stretches Ru–F"}, {"frequency_cm-1": 553, "symmetry": "A", "kinetic_energy_and_motion": "F 100%; stretches Ru–F"}, {"frequency_cm-1": 561, "symmetry": "B2", "kinetic_energy_and_motion": "F 77%, Ru 23%; stretches Ru–F"}, {"frequency_cm-1": 592, "symmetry": "B3", "kinetic_energy_and_motion": "F 70%, Ru 30%; stretches Ru–F"}, {"frequency_cm-1": 613, "symmetry": "B1", "kinetic_energy_and_motion": "F 68%, Ru 32%; stretches Ru–F"}], "optical_modes_by_where_symmetry_allows_them": {"Raman": "6A", "Raman and infrared": "9B1 + 8B2 + 10B3"}}, "structure": {"cell": {"a": 5.62, "b": 10.863, "c": 7.105}, "sites": [["Ag", "2a", 0, 0, 0], ["Ag", "4k", 0.25, 0.25, 0.7648], ["Ru", "2d", 0, 0, 0.5], ["F", "4g", 0, 0.1938, 0], ["F", "4h", 0, 0.1752, 0.5], ["F", "8l", 0.2317, 0.0069, 0.6939]], "relaxed_in": "r²SCAN", "starting_structure": "a calculated one from the Alexandria database"}, "ground_state": {"method": "r²SCAN", "program": "dft", "energy_above_hull_meV_per_atom": 80, "magnetic_order": "antiferromagnetic"}, "notes_on_the_results": {"notes": ["In r²SCAN the crystal has no gap, so any laser would be in resonance.", "The lowest frequency is too near zero to tell whether the crystal would distort, since for such a vibration a real one under 20 cm⁻¹ can't be told from an imaginary one.", "Its harmonic spectrum, by frozen waves, has a mode of 20i cm⁻¹ at the zone-boundary point q = (1, 0, 0) ≡ (0, 1, 0), so the crystal may distort at 0 K, and all of this is for the undistorted structure. r²SCAN can invent an imaginary mode in a magnetic metal: in our test it gave a stable ferromagnet (hcp Co) a large one, in two programs.", "The remaining notes are on the crystal's structure and ground state.", "The ground state leaves out spin–orbit coupling, which is strong on Ru, and can change or remove the moments, and with them the order and any gap."]}, "run_times": {"this_property": ["r²SCAN finite-difference Γ-point phonons with their ground state (24 atoms, 210 k-points, spin-polarised): 2.5 h on 16 vCPUs (Intel Xeon)."]}}